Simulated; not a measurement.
{"formula": "Ca2AuGe", "space_group": "P4/mmm", "property": "optical response and colour of a metal", "method": {"name": "r²SCAN", "program": "dft", "known_error": "In our tests on 21 metals, its reflectance near 633 nm missed the measured one by 4 percentage points in the median, but by 19 to 28 in copper, TiN and AuAl₂, and in an earlier test by 38 in VN."}, "notes": ["The spectrum is that of independent particles, without local fields or spin–orbit coupling. The free electrons' damping isn't calculated, but taken as 0.1 eV. The transitions between bands are smeared by 0.1 eV, and their lifetimes, which would smooth peaks and dips, are left out.", "A reflectance is a flat surface's at normal incidence, and the colour is that of its mirror reflection in daylight. They and ε are means over polarisations. The film is free-standing and has that mean ε, and the sunlight is AM1.5G. The sphere is far smaller than the wavelength, and a value for a range is a mean over photon energy.", "r²SCAN puts the filled d bands of Au too high, so any transitions from them begin too low, in a true metal by some tenths of an eV.", "The lowest plasmon is taken as the first energy at which ε₁ rises through zero with an ε₂ under 2, or under 5 if that zero is sharp. The strongest peak of energy loss can lie far higher. Over 8 eV ε₁ often grazes zero, so the plasmon can be many eV wide, and another zero could have counted. Its energy hasn't been tested against measurement."], "structure": {"cell": {"a": 5.224, "c": 3.452}, "sites": [["Ca", "2e", 0, 0.5, 0.5], ["Au", "1a", 0, 0, 0], ["Ge", "1c", 0.5, 0.5, 0]], "relaxed_in": "r²SCAN", "starting_structure": "a calculated one from the Alexandria database"}, "values": {"unscreened_plasma_energy_of_free_electrons_eV": 4.51, "least_unscreened_plasma_energy_over_polarisations_eV": 3.49, "polarisation_of_plasmon_and_onset": "along c", "lowest_plasmon_eV": 11.75, "interband_onset_eV": null, "reflectance_percent": {"450 nm": 46, "550 nm": 59, "633 nm": 72, "650 nm": 74}, "permittivity_at_633_nm": {"ε1": -11, "ε2": 9.2}, "interband_ε2": {"0.5 eV": 19, "0.75 eV": 40, "1 eV": 53, "1.25 eV": 35, "1.5 eV": 23, "2 eV": 8.4, "3 eV": 6.2, "5 eV": 4.5}, "plasmonic_quality_−ε1/ε2_at_633_nm": 1.2, "colour_CIELAB": {"L*": 82, "a*": 4, "b*": 13, "C*": 14}, "sunlight_absorbed_by_an_opaque_piece_percent": 33, "daylight_through_a_10_nm_film_percent": 44, "width_of_hyperbolic_range_eV": 0.0, "absorption_of_a_small_sphere_in_water_um2_per_um3": {"400 to 700 nm": 33, "700 to 1350 nm": 3.4}, "mean_interband_ε2_from_800_to_2500_nm": 37}, "ground_state": {"method": "r²SCAN", "program": "dft", "energy_above_hull_meV_per_atom": 78, "magnetic_order": "none"}, "notes_on_the_results": {"notes": ["The free electrons' plasma energy is 4.51 eV (3.5 across c and 6.1 along c). The plasmon is given for light polarised along c, where the crystal conducts best. That polarisation's ε₁ first rises through zero at 4.50 eV, but with an ε₂ of 3.3 that is too damped to count as a plasmon. With such a loss a zero counts only if its width is under a fifth of its energy, and this one's width is 1.39 eV. The lowest zero that is sharp, or has little loss, is the plasmon at 11.75 eV.", "Up to 8 eV, the mean ε₂ of the transitions between bands has a local peak of 54 at 1.0 eV. For light polarised along c, the ε₂ of the transitions between bands is already over 1 at 0.3 eV, the lowest energy that is looked at, so no onset is given. A clear window, in which it stays under 1 just above the plasmon, is looked for only where the plasmon lies under 5 eV.", "Between 0.5 and 5 eV, a small sphere of it in water absorbs with its most prominent peak at 4.16 eV, where its cross-section for each volume is 79 μm² per μm³ and ε is −1.8 + 3.6i for the polarisation that absorbs most. The sphere's plasmon needs ε₁ near −3.5 and a small ε₂.", "From 4.50 eV to 5.15 eV, ε₁ is negative for one polarisation and positive for another, and that is the widest of several such stretches. But to count as hyperbolic it has to be larger in size than ε₂ in both, and no such range is 0.05 eV wide. Within that stretch it comes nearest at 4.68 eV, where ε is −0.41 + 5.0i across c and 0.47 + 4.0i along c."]}, "run_times": {"this_property": ["r²SCAN single point with independent-particle optics (4 atoms, 648 k-points, 324-point k-mesh for the optics, 65 bands, k·p interpolation between the k-points): 40 s on 4 vCPUs (Intel Xeon)."]}}